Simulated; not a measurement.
{"material": "amorphous SiO₂/largely crystalline HfO₂ with an oxide layer of 50% Ca and 50% Sr", "family": "dipole layers between amorphous silica and largely crystalline hafnia", "design": {"dopant": "Sr", "codopant": "Ca", "share": 50}, "added_cations_1e14_per_cm2": {"Ca": 3.63, "Sr": 3.63}, "method": "Learned potentials made this structure. NEP89 quenched the two films, and PET-MAD relaxed them, and then, with every mass set to 25 u, melted the middle of the stack at 5000 K, held it at 3200 K for 4.5 ps, cooled it to 1400 K in 9 ps and then to 100 K, and relaxed it. r²SCAN at 500 eV (PAW, Γ point, dipole correction) then relaxed it for up to 12 steps, towards 0.12 eV/Å. Atoms tagged 0 stayed where the potentials put them, and those tagged 2 moved as one body. The undoped stacks' and crystalline oxides' values were calculated beforehand in the DFT code, with the same PAW files. A threshold shift is the vacuum step of a blank, which is the same stack with a layer of HfO₂, less this stack's.", "check_against_measurements": "This method missed its check: for six elements, differences between mean shifts were 0.32 V off, where 0.25 was allowed and predicting no change gives 0.44. That supports a large change's direction, and not its size. The other quantities are unchecked. No measured shift was compared for Ca. Measured with Sr alone, in other stacks: the most negative of five caps of unknown dose (Kirsch et al., Applied Physics Letters, 2008), whose shifts were 0.25 to 0.6 V in size (Sivasubramani et al., VLSI Symposium 2007).", "limits": "There is no silicon channel, gate metal or fixed charge, and the layer was put at the interface by hand. The potentials have no explicit long-range electrostatics. PET-MAD's energies favour large dipoles more than r²SCAN's do, so it probably exaggerates differences between layers. The slab's free faces can set its gap. The melt's height is fixed by an assumed volume for each oxide, which the added thickness mostly repeats.", "note": "This is one small glass. Its step scatters from glass to glass by 0.6 to 1.2 V, depending on the layer, so only the mean of many is a prediction. A state's shares are as the DFT code divides it among the atoms, and another division would give other shares.", "zero_of_the_shifts": "The blank only adds HfO₂ to HfO₂, which should shift nothing, yet its vacuum step lies 0.26 ± 0.05 V from that of the stack with no layer, for an unknown cause. So the zero of these shifts is unsure by about that much, and those from the blank were mostly more negative than the measured ones.", "threshold_shift_of_all_cells_V": {"mean": -1.178, "standard_error": 0.075, "cells": 127, "mean_from_the_stack_with_no_layer": -0.917}, "r2SCAN": {"vacuum_step_hafnia_less_silica_eV": -0.265, "slab_gap_eV": 3.947, "highest_filled_state_shares": {"O": 0.94, "Si": 0.01, "Hf": 0.02, "Sr": 0.0, "Ca": 0.03}, "lowest_empty_state_shares": {"O": 0.64, "Si": 0.34, "Hf": 0.0, "Sr": 0.01, "Ca": 0.0}, "threshold_shift_V": -1.294, "largest_force_left_eV_per_angstrom": 0.312, "dopants": {"Ca": {"effective_coordination_number": 4.75, "oxygen_bond_angstrom": 2.317, "share_of_its_oxygens_on_Si": 0.41, "share_of_its_oxygens_on_Hf": 0.65}, "Sr": {"effective_coordination_number": 5.29, "oxygen_bond_angstrom": 2.502, "share_of_its_oxygens_on_Si": 0.5, "share_of_its_oxygens_on_Hf": 0.56}}, "Si_O_Si_bridges": 44, "oxygens_on_one_Si": 9, "O_O_bonds": 0}, "structure_from_the_learned_potentials": {"cell_angstrom": [10.5, 10.5, 29.0], "elements": "O O Si O O O O Si Si O O Si O O O Si O O Si Si Si O O Si O O O Si O O Si Si O O O O O Si Si O O O Si Si O O Si O O Si O O O O O O O O O Si O Si Si O O O O Si Si O O Si O Hf O Hf O Hf Hf O O Hf Hf O O O O Hf O O O O O O O Hf O Hf O Hf O Hf O O Hf O O Hf O O O Hf O Hf O O O O O Hf O O O Hf O O O O Hf Hf O Hf Hf Hf O O O Hf O O O O O Hf O Sr Sr O O O Sr Ca Ca O Sr O O Ca Ca O", "tags": "0111010001010011100100100000110011000100101011101110101000011010111101111122111211212222112221121111121221112222222211111211121212211212222112221111111111111111", "positions_angstrom": [[2.293, 9.936, 7.288], [6.004, 0.457, 10.927], [5.943, 10.318, 12.427], [1.863, 9.138, 14.158], [10.026, 10.475, 7.493], [9.386, 8.297, 11.641], [7.614, 9.796, 6.184], [3.198, 8.731, 6.694], [0.568, 2.601, 8.761], [4.284, 0.952, 15.476], [9.346, 1.275, 5.396], [2.879, 2.177, 10.036], [1.461, 1.271, 8.769], [9.196, 4.045, 5.528], [5.276, 5.377, 17.364], [6.328, 6.565, 9.857], [7.158, 9.175, 12.327], [6.15, 9.936, 8.34], [1.002, 10.329, 8.187], [0.576, 3.931, 13.388], [3.392, 6.002, 7.57], [3.493, 7.612, 7.846], [0.466, 5.028, 12.173], [0.441, 7.893, 5.893], [5.853, 1.203, 6.378], [0.282, 7.858, 7.535], [1.754, 5.787, 7.636], [6.083, 5.442, 6.835], [7.814, 6.673, 10.56], [4.566, 9.621, 12.788], [0.398, 6.431, 8.345], [9.341, 2.633, 6.317], [10.141, 4.073, 14.686], [3.838, 0.856, 9.575], [2.081, 8.043, 5.621], [0.166, 2.857, 7.219], [4.703, 9.292, 6.212], [3.978, 4.76, 10.176], [6.062, 10.117, 6.723], [10.09, 9.16, 5.312], [9.423, 10.421, 15.535], [6.029, 2.026, 8.839], [1.544, 7.545, 13.966], [9.2, 10.286, 6.088], [0.683, 9.485, 9.612], [1.876, 3.386, 9.35], [9.829, 9.471, 10.609], [9.614, 5.577, 7.75], [8.402, 9.45, 9.827], [5.625, 1.724, 14.938], [10.053, 2.421, 10.015], [6.267, 6.156, 8.278], [6.165, 1.044, 13.534], [4.55, 5.86, 6.368], [1.887, 1.589, 11.242], [10.116, 6.56, 5.381], [7.469, 5.895, 6.062], [5.995, 3.833, 6.839], [8.076, 2.392, 7.296], [5.51, 0.604, 9.414], [5.398, 3.337, 15.199], [9.087, 5.544, 6.173], [0.229, 1.762, 11.376], [3.85, 4.76, 8.539], [6.048, 8.135, 10.24], [2.78, 5.605, 10.862], [5.346, 5.506, 10.603], [1.311, 6.082, 11.311], [6.465, 2.39, 7.321], [10.402, 2.546, 12.713], [0.505, 6.491, 9.938], [7.655, 8.35, 10.883], [2.727, 1.708, 19.3], [8.494, 1.718, 19.607], [4.73, 0.469, 21.678], [8.222, 1.731, 23.257], [1.558, 7.383, 12.271], [1.183, 6.868, 19.506], [4.654, 5.417, 19.39], [6.468, 2.882, 23.686], [3.108, 4.399, 20.013], [6.446, 3.634, 17.099], [9.968, 4.316, 22.155], [7.993, 2.903, 18.143], [4.729, 5.718, 21.673], [9.974, 0.44, 23.632], [1.218, 0.474, 21.674], [4.724, 6.978, 23.255], [0.914, 5.75, 17.997], [7.626, 6.492, 15.215], [9.977, 8.131, 23.684], [8.225, 8.447, 21.871], [4.726, 8.445, 21.866], [6.83, 7.085, 19.121], [0.069, 7.251, 14.602], [4.722, 1.731, 23.258], [6.599, 1.918, 20.254], [4.705, 8.775, 19.184], [6.732, 9.0, 15.457], [8.259, 5.41, 19.48], [9.925, 9.71, 20.121], [1.219, 1.731, 23.256], [6.832, 1.585, 16.062], [1.218, 3.198, 21.865], [1.221, 6.982, 23.251], [6.424, 9.386, 20.108], [2.254, 3.064, 16.767], [7.768, 10.295, 16.493], [6.478, 0.44, 23.629], [4.721, 3.192, 21.863], [2.971, 5.689, 23.617], [9.974, 9.568, 22.158], [8.217, 5.724, 21.674], [2.97, 4.312, 22.152], [8.219, 3.197, 21.867], [1.213, 5.722, 21.671], [4.762, 0.211, 18.382], [5.036, 8.172, 17.334], [3.504, 7.064, 19.466], [6.77, 7.092, 16.877], [3.073, 9.685, 20.108], [2.972, 8.129, 23.683], [10.486, 1.63, 19.144], [4.79, 1.557, 19.86], [7.878, 5.293, 17.476], [6.472, 5.689, 23.63], [9.554, 7.027, 19.673], [6.472, 8.13, 23.688], [3.34, 1.527, 17.265], [6.477, 9.564, 22.16], [8.23, 0.473, 21.676], [1.28, 0.084, 19.39], [8.274, 8.687, 19.406], [6.47, 4.316, 22.157], [6.437, 4.608, 20.035], [9.969, 2.882, 23.684], [2.972, 0.439, 23.625], [8.223, 6.978, 23.259], [2.97, 2.88, 23.682], [4.932, 2.85, 18.161], [8.426, 8.34, 17.383], [1.224, 8.448, 21.861], [9.968, 5.69, 23.627], [2.975, 9.564, 22.158], [1.191, 8.603, 18.665], [2.499, 9.671, 11.796], [0.514, 8.858, 16.444], [8.079, 0.113, 18.482], [3.984, 3.209, 10.653], [10.186, 0.255, 11.561], [0.478, 1.847, 15.447], [3.305, 4.595, 15.368], [8.461, 8.131, 13.965], [1.766, 0.292, 17.255], [4.235, 8.91, 15.112], [9.765, 4.218, 20.057], [2.723, 6.717, 14.686], [1.248, 3.531, 18.962], [9.652, 5.667, 16.036], [2.054, 3.579, 13.847]]}, "structure_after_r2SCAN": {"cell_angstrom": [10.5, 10.5, 29.0], "elements": "O O Si O O O O Si Si O O Si O O O Si O O Si Si Si O O Si O O O Si O O Si Si O O O O O Si Si O O O Si Si O O Si O O Si O O O O O O O O O Si O Si Si O O O O Si Si O O Si O Hf O Hf O Hf Hf O O Hf Hf O O O O Hf O O O O O O O Hf O Hf O Hf O Hf O O Hf O O Hf O O O Hf O Hf O O O O O Hf O O O Hf O O O O Hf Hf O Hf Hf Hf O O O Hf O O O O O Hf O Sr Sr O O O Sr Ca Ca O Sr O O Ca Ca O", "tags": "0111010001010011100100100000110011000100101011101110101000011010111101111122111211212222112221121111121221112222222211111211121212211212222112221111111111111111", "positions_angstrom": [[2.293, 9.936, 7.288], [6.102, 0.389, 10.846], [6.114, 10.243, 12.332], [2.146, 9.066, 14.08], [10.026, 10.475, 7.493], [9.505, 8.227, 11.558], [7.614, 9.796, 6.184], [3.198, 8.731, 6.694], [0.568, 2.601, 8.761], [4.592, 0.957, 15.213], [9.346, 1.275, 5.396], [2.877, 2.162, 10.034], [1.461, 1.271, 8.769], [9.196, 4.045, 5.528], [5.732, 5.209, 17.185], [6.379, 6.502, 9.863], [7.301, 9.087, 12.24], [6.15, 9.936, 8.34], [1.002, 10.329, 8.187], [0.838, 3.84, 13.352], [3.392, 6.002, 7.57], [3.493, 7.612, 7.846], [0.551, 5.021, 12.203], [0.441, 7.893, 5.893], [5.853, 1.203, 6.378], [0.282, 7.858, 7.535], [1.754, 5.787, 7.636], [6.083, 5.442, 6.835], [7.885, 6.596, 10.517], [4.745, 9.572, 12.745], [0.398, 6.431, 8.345], [9.341, 2.633, 6.317], [10.596, 4.01, 14.767], [3.85, 0.837, 9.574], [2.081, 8.043, 5.621], [0.166, 2.857, 7.219], [4.703, 9.292, 6.212], [4.011, 4.728, 10.172], [6.062, 10.117, 6.723], [10.09, 9.16, 5.312], [9.626, 10.414, 15.416], [6.029, 2.026, 8.839], [1.795, 7.489, 13.862], [9.2, 10.286, 6.088], [0.747, 9.467, 9.591], [1.883, 3.379, 9.343], [9.887, 9.441, 10.567], [9.614, 5.577, 7.75], [8.482, 9.36, 9.745], [5.951, 1.693, 14.713], [10.054, 2.423, 10.006], [6.267, 6.156, 8.278], [6.471, 1.002, 13.329], [4.55, 5.86, 6.368], [1.885, 1.55, 11.212], [10.116, 6.56, 5.381], [7.469, 5.895, 6.062], [5.995, 3.833, 6.839], [8.076, 2.392, 7.296], [5.515, 0.599, 9.396], [5.794, 3.309, 14.974], [9.087, 5.544, 6.173], [0.229, 1.748, 11.373], [3.85, 4.76, 8.539], [6.127, 8.074, 10.206], [2.83, 5.592, 10.829], [5.405, 5.432, 10.594], [1.363, 6.056, 11.297], [6.465, 2.39, 7.321], [10.486, 2.559, 12.7], [0.532, 6.451, 9.928], [7.753, 8.27, 10.812], [3.3, 1.57, 19.077], [9.027, 1.875, 19.329], [5.233, 0.349, 21.434], [8.725, 1.611, 23.013], [1.672, 7.396, 12.178], [1.692, 6.829, 19.296], [5.159, 5.303, 19.197], [6.971, 2.762, 23.442], [3.639, 4.263, 19.797], [6.886, 3.505, 16.838], [10.471, 4.197, 21.91], [8.634, 2.694, 17.593], [5.232, 5.599, 21.428], [10.478, 0.321, 23.387], [1.721, 0.354, 21.429], [5.227, 6.859, 23.01], [1.354, 5.613, 17.895], [7.966, 6.33, 15.048], [10.48, 8.012, 23.44], [8.728, 8.327, 21.626], [5.23, 8.326, 21.621], [7.099, 7.051, 18.974], [0.328, 7.246, 14.527], [5.226, 1.611, 23.013], [7.115, 1.844, 19.873], [5.188, 8.545, 18.931], [7.018, 8.854, 15.348], [8.718, 5.43, 19.287], [10.476, 9.593, 19.874], [1.722, 1.612, 23.012], [7.134, 1.481, 15.833], [1.722, 3.078, 21.62], [1.724, 6.862, 23.006], [6.854, 9.432, 19.846], [2.61, 3.053, 16.632], [8.009, 10.21, 16.385], [6.981, 0.321, 23.384], [5.224, 3.073, 21.618], [3.474, 5.569, 23.372], [10.478, 9.449, 21.913], [8.72, 5.605, 21.429], [3.473, 4.192, 21.908], [8.722, 3.078, 21.622], [1.716, 5.602, 21.426], [5.263, -0.068, 17.939], [5.303, 7.864, 17.104], [3.917, 6.921, 19.314], [7.112, 6.956, 16.682], [3.626, 9.588, 19.848], [3.475, 8.009, 23.438], [11.008, 1.538, 18.792], [5.359, 1.167, 19.495], [8.304, 5.203, 17.345], [6.975, 5.569, 23.386], [10.008, 6.998, 19.446], [6.975, 8.011, 23.443], [3.715, 1.521, 17.004], [6.98, 9.444, 21.916], [8.733, 0.354, 21.431], [1.801, -0.03, 19.139], [8.739, 8.719, 19.214], [6.973, 4.196, 21.912], [6.955, 4.484, 19.791], [10.472, 2.763, 23.44], [3.475, 0.32, 23.38], [8.726, 6.859, 23.014], [3.474, 2.761, 23.438], [5.434, 2.621, 17.88], [8.745, 8.242, 17.227], [1.727, 8.329, 21.616], [10.471, 5.57, 23.382], [3.478, 9.445, 21.913], [1.724, 8.515, 18.364], [2.65, 9.7, 11.793], [0.794, 8.952, 16.229], [8.656, 0.079, 18.294], [4.004, 3.175, 10.628], [10.152, 0.249, 11.505], [0.267, 2.004, 16.157], [3.586, 4.501, 15.071], [8.691, 8.021, 13.841], [2.186, 0.246, 17.048], [4.465, 8.881, 15.064], [10.072, 3.975, 19.746], [2.981, 6.622, 14.502], [1.785, 3.462, 18.861], [10.074, 5.684, 15.978], [2.394, 3.596, 13.488]]}, "run_times": ["melt and quench of 2 cells with the learned potential PET-MAD, 64 runs (160 atoms): 1,929 to 5,325 s each on 4 vCPUs (AMD EPYC, Intel Xeon).", "r²SCAN relaxation, 127 runs (160 atoms): 106 to 887 s each on 16 vCPUs (AMD EPYC, Intel Xeon).", "HSE06 single point, 4 runs (160 atoms): 398 to 723 s each on 16 vCPUs (AMD EPYC, Intel Xeon)."]}